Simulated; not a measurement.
{"formula": "CoTi4S8", "space_group": "C2/m", "property": "band gap", "method": {"name": "HSE06, without phonons or spin–orbit coupling", "program": "dft", "known_error": "In our tests HSE06 left no gap in two magnets that are measured to have one of about 1 eV or more."}, "notes": ["The calculation keeps the crystal's symmetry, so it could miss a gap that needs orbitals or charges to order, or atoms to pair.", "The remaining notes are on the crystal's structure and ground state.", "Without a U, r²SCAN can turn an insulating sulfide or selenide with moments into a metal, as r²SCAN did GaV₄S₈ in our tests, though most such metals had no gap in HSE06 either.", "r²SCAN can give a metal moments that are too large, or that the real one lacks, and can choose the wrong order."], "caution": "The crystal's structure or ground state is in some doubt; see the notes after the results.", "structure": {"cell": {"a": 11.38, "b": 6.829, "c": 8.179, "beta": 133.77}, "sites": [["Co", "2a", 0, 0, 0], ["Ti", "4h", 0, 0.258, 0.5], ["Ti", "4i", 0.2565, 0, 0.0051], ["S", "4i", 0.0359, 0, 0.329], ["S", "4i", 0.4562, 0, 0.666], ["S", "8j", 0.2067, 0.2465, 0.1669]], "relaxed_in": "r²SCAN", "starting_structure": "a calculated one from the Materials Project"}, "values": {"band_gap_eV": 0.0}, "ground_state": {"method": "r²SCAN", "program": "dft", "energy_above_hull_meV_per_atom": 0, "band_gap_eV": 0.0, "magnetic_order": "ferromagnetic", "kind_of_order_is_decided_in_this_method": false}, "notes_on_the_results": {"notes": ["It isn't counted as a half-metal in HSE06: the majority spin has a gap of 0.88 eV, but the Fermi level lies at or beyond its upper edge.", "The remaining notes are on the crystal's structure and ground state.", "The magnetic order is undecided, since the lowest states are too close to rank with confidence."]}, "run_times": {"this_property": ["HSE06 single point with band energies, 2 runs (13 atoms, 4×4×4 k-mesh, bands at 5 k-points, spin-polarised): 3.5 to 6.0 min each on 16 vCPUs (AMD EPYC).", "PBEsol+U single point, 6 runs (13 atoms, 16 k-points, spin-polarised): 13 to 69 s each on 4 vCPUs (Intel Xeon), summing to 2.7 min.", "PBEsol+U search for the lowest filling of the orbitals (13 atoms, 16 k-points, spin-polarised, light settings): 2.9 min on 4 vCPUs (Intel Xeon).", "Together these used 2.9 vCPU-hours."]}}